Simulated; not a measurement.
{"formula": "ScVTe2O8", "space_group": "P2_1/c", "property": "point defect", "of": {"defect": "Te on Sc's site"}, "method": {"name": "HSE06 supercell at one k-point, with the atoms held where r²SCAN+rVV10 left them after a search in PBEsol, and corrected for its size", "program": "VASP 6.6.1, with our DFT code for the band gap and the permittivities, and pydefect 0.10.1 for the correction"}, "notes": ["Charges from +3 to −1 were calculated, in a supercell of 96 atoms whose images lie 9.3 Å apart. There, at one mean-value k-point, away from Γ, VASP relaxed 18 defect structures with PBEsol, and then, with r²SCAN+rVV10, the best at each charge that the defect held. A relaxation stops, often at its first step in the second functional, once it is predicted to gain under 4 meV more in the first or 8 meV in the second, and that gain is counted. One that runs out of steps may have up to 50 meV left. The size correction (after Kumagai and Oba) uses a static permittivity of 14 to 26 by axis.", "VASP then ran HSE06 on four of the defect's structures and on the perfect cell, with the atoms held. Those are the states that were stable in r²SCAN or might become so, and the hybrid hasn't tested any other charge. The valence-band top is the perfect cell's highest level, moved by r²SCAN's step from its k-point to the true top, and the gap of 4.0 eV is HSE06's by our DFT code. These values leave out spin–orbit coupling, which hardly changes the ground state's gap.", "Only the nearest neighbours are listed, so longer bonds may be left out.", "In such a compound of V, HSE06's gap may be too wide as well as too narrow, and the levels' depths err with it.", "The remaining notes are on the crystal's structure and ground state.", "In our tests on thirteen oxides of pentavalent V, the gap in r²SCAN was from 13% narrower than the measured one to 30% wider, and more often wider."], "values": {"host_band_gap_eV": 4.0, "stable_charges": [3, 1, 0], "transition_levels": [{"charges": "+3/+1", "above_valence_band_eV": 1.64, "below_conduction_band_eV": 2.35}, {"charges": "+1/0", "above_valence_band_eV": 2.61, "below_conduction_band_eV": 1.38}]}, "structure": {"cell": {"a": 7.786, "b": 5.072, "c": 17.851, "beta": 112.03}, "sites": [["Sc", "4e", 0.0205, 0.2278, 0.1745], ["V", "4e", 0.2891, 0.2091, 0.4273], ["Te", "4e", 0.2059, 0.6551, 0.0663], ["Te", "4e", 0.3505, 0.7389, 0.2798], ["O", "4e", 0.0309, 0.0986, 0.5708], ["O", "4e", 0.1043, 0.0877, 0.904], ["O", "4e", 0.1152, 0.5641, 0.2521], ["O", "4e", 0.2426, 0.5656, 0.8614], ["O", "4e", 0.2621, 0.0359, 0.2156], ["O", "4e", 0.3424, 0.0926, 0.5295], ["O", "4e", 0.3633, 0.5705, 0.1763], ["O", "4e", 0.46, 0.1262, 0.919]], "relaxed_in": "r²SCAN+rVV10", "starting_structure": "a calculated one from the Materials Project"}, "ground_state": {"method": "r²SCAN+rVV10", "program": "our DFT code", "energy_above_hull_meV_per_atom": 0, "magnetic_order": "none"}, "notes_on_the_results": {"notes": ["As the Fermi level rises through the gap, the defect's charge goes from +3 to +1, then 0. (+3/+1) lies 1.64 eV above the valence-band top and 2.35 eV below the conduction-band bottom. It takes more than one electron at once (negative U), and there the charge +2 lies 0.21 eV higher. (+1/0) lies 2.61 eV above the valence-band top and 1.38 eV below the conduction-band bottom. No negative state was found to be stable in the gap.", "Counting from the valence-band top, the study from r²SCAN+rVV10's energies, in the same gap, has (+3/+1) at 1.68 eV; (+1/0) at 2.98 eV.", "At a charge of +3, it has 6 O at 1.91 to 1.96 Å, where Sc had 6 O at 2.00 to 2.17 Å. At a charge of +1, it has 6 O at 2.01 to 2.34 Å, where Sc had 6 O at 2.00 to 2.17 Å. At a charge of 0, with one unpaired electron and 88% of the atoms' spin on one V, it has 5 O at 1.90 to 2.21 Å, where Sc had 6 O at 2.00 to 2.17 Å (of which 1 O is now 2.51 Å away)."], "on_the_method": {"known_error": "This sort of defect wasn't checked systematically, but donors' levels deeper than 0.1 eV were 0.3 eV from measured ones on average, and anion vacancies' 0.5 eV."}}, "run_times": {"this_property": ["Our DFT code, r²SCAN single point, 2 runs (48 atoms): 14 s (18 k-points) and 27 s (70 k-points) on 16 vCPUs (AMD EPYC).", "Our DFT code, r²SCAN single point with band energies, 3 runs (48 atoms, 18 k-points): from 30 s (bands at 42 k-points) to 32 s (bands at 33 k-points) on 16 vCPUs (AMD EPYC), summing to 92 s.", "Our DFT code, HSE06 single point with band energies (48 atoms, 8 k-points, bands at 4 k-points): 4.1 min on 16 vCPUs (AMD EPYC).", "Our DFT code, r²SCAN single point with band energies (48 atoms, 32 k-points, bands at 4 k-points): 28 s on 16 vCPUs (Intel Xeon).", "Our DFT code, r²SCAN DFPT Γ-point phonons, permittivity and Born charges with their ground state (48 atoms, 18 k-points, further k-points of its own for the field's response): 5.2 min on 16 vCPUs (Intel Xeon).", "pydefect, finite-size charge corrections, 23 runs: 2 to 5 s each on 4 vCPUs, summing to 70 s.", "Its runs, timed or not, include those on the perfect crystal, and the semilocal search for the defect's structures."]}}